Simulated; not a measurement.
{"film": "amorphous InGaZnO₄ of low density (4.75 g/cm³)", "defect": "two H in an oxygen vacancy", "method": "Plane-wave PAW DFT in VASP 6.6.1, with the potentials In_d, Ga_d_GW, Zn, O and H, at 450 eV, in a periodic amorphous cell of about 72 metal atoms, made self-consistent at the one k-point (¼, ¼, ¼). Each run begins with a rough one in PBEsol, which in a charged cell gives a BRMIX warning, as it starts from neutral atoms. Every run is a single point at a structure that r²SCAN relaxed in our DFT code, in a cell that a learned potential had quenched. A defect's structure is a minimum from a search about one site. It needn't be the lowest there, nor its charge the stable one. The cell has one defect for about 100 O, and a uniform background cancels any charge. Its O are matched to the perfect film's by the least movement, which also names any vacant site, and a distance from the defect is from the nearest of that site and its H. r²SCAN and LAK are meta-GGAs, and HSE06 is a screened hybrid. A shift is a core electron's binding energy, as XPS sees it, less its element's mean in the perfect cell. An initial-state shift has no hole, and is that of the depth of r²SCAN's 1s level, for the metals too. A shift with the hole comes from the cost in total energy of taking an electron from one atom's O 1s, In 3d, Ga 2p or Zn 2p shell and out of the cell, while the valence electrons relax, without spin, and the atoms and the other core electrons are held. That cost less the 1s level's depth is set against its mean over eight O, or two atoms of that metal, drawn at random from the perfect cell, and the difference is added to the initial-state shift. A defect's cell is aligned with the perfect one on the levels of the half of the atoms that lie furthest from the defect. The atoms described are any hydroxyl's O, the nearest metal to any H on metal and, where electrons are trapped, the nearby metal or pair of metals whose spheres gain most s electrons in r²SCAN. Beside an H, those must also match the metals that hold the electrons in our DFT code. If that leaves no O or no metal, the most changed one is added, which is that within 4 Å whose 1s level the defect moves most, up or down. In, Ga and Zn count as bonded to O within 2.65, 2.35 and 2.5 Å, and to H within 2.45, 2.2 and 2.25, and H to O within 1.3.", "film's_making": "The film is modelled by 8 cubic, periodic and stoichiometric cells of 168 atoms, with no surface and no hydrogen of their own. A learned potential cooled each from a melt, at 10 K/ps from 1,900 to 700 K, in a swollen box that it then released, which left it less dense, with wider voids. r²SCAN relaxed the cells to zero pressure, though a cube keeps a shear stress of about 1 GPa, and aged them: it put a vacancy (neutral, and +2) or a proton at each O, or a hydride beside each metal atom, relaxed, undid that and relaxed again, and kept any form that was over 0.04 eV lower with no O–O or metal–metal bond. A wider search can still find lower ones. A sputtered or ALD film isn't made so, and its structure may differ.", "known_errors": "An initial-state shift can have the wrong sign beside a defect: in our first 450 or so defects, r²SCAN's hole added 0.4 to 1.0 eV at a hydroxyl, and took 0.3 to 1.0 eV from a metal with trapped electrons, 0.2 ± 0.1 from a hydride's metal and 0.1 ± 0.2 from an O beside a vacancy. Beside a charged defect that was alone, with no free carriers, the shifts would be roughly 0.2 eV higher for each positive charge and lower for each negative one, which can be 100% of them, and that isn't added. The few drawn atoms leave the zero of the shifts with a hole unsure by about 0.04 eV, or 8% of a shift of 0.5 eV. In five defects' cells, a cutoff of 600 eV or four k-points moved r²SCAN's shifts by at most 0.01 eV, or 2% of their mean size. Between gases, such shifts were within about 5% of those of PySCF with all electrons, though each metal had only two or three gases. No larger cell was tried, and no second code has repeated a film.", "lab_check": "Against hydroxyls' measured O 1s shifts in eight crystalline hydroxides and oxyhydroxides, r²SCAN's were 14% (0.16 eV) off on average, mostly too small, which passes our bar of 25%. LAK's and HSE06's were 12% off. In amorphous InGaZnO₄, ZnGa₂O₄ and ZnAl₂O₄, seven separations of O 1s from a metal's line, less the same in that metal's own oxide, were 92% (0.23 eV) off in r²SCAN, which misses that bar, though the sources themselves scatter by 0.1 to 0.3 eV. The shifts of metal–metal bonds in GaSe and InSe had the right sign and were 33% too small, but are too few for a test. No shift at a vacancy or a hydride was checked.", "series": "XPS shifts: pairs of H in oxygen vacancies in amorphous InGaZnO₄ of low density (4.75 g/cm³)", "cell": {"name": "cell 8, site 99", "atoms_with_no_defect": "In24 Ga24 Zn24 O96", "side_Å": 13.98, "film's_density_g/cm³": 4.75}, "charge": "+2", "hydrogen_is": "one H on metal and a hydroxyl", "metals_about_the_vacant_site_in_the_perfect_film": "In2GaZn", "atoms_within_4_Å_of_the_defect_or_described_below,_by_their_numbers_in_this_cell,_xyz_in_Å": "the vacant site: 0.06 0.07 -0.49; H 167: 0.00 0.00 0.00; H 168: 1.33 -1.82 0.86; O 144: 1.98 -2.21 0.24; Ga 42: -1.58 0.51 0.33; O 127: 0.39 -1.78 2.71; In 16: 1.11 1.76 0.40; O 125: -0.57 -3.38 0.72; In 14: 1.32 -4.31 0.82; In 6: 1.88 -1.22 -1.75; O 131: -0.20 -2.00 -2.04; Zn 50: -0.84 -0.41 -2.88; O 78: -1.14 2.30 0.62; O 166: -2.54 0.01 -1.17; O 165: 2.79 0.33 -0.55; In 5: 3.99 -1.07 0.56; O 147: 0.53 2.66 -1.42; O 160: -2.15 -0.37 1.82; O 84: 0.87 1.39 2.41; O 132: 1.20 0.08 -3.25; Zn 61: -1.47 -2.30 2.04; Ga 38: 0.59 -0.10 3.43; O 116: 4.27 -1.91 2.36; O 120: 1.53 -4.46 2.87; Ga 29: 0.76 -3.18 3.89; Ga 47: -1.10 -3.38 -1.01; Zn 57: 1.39 2.07 -3.03; Ga 28: -1.06 3.47 -0.79; O 154: 3.47 -4.96 1.00; O 77: -1.69 0.97 -3.75; O 87: 4.83 -2.52 -0.62; O 153: 2.56 -2.83 -2.81", "about_this_form": ["The perfect film here is a lower form of the cell, to which the search for this defect led, though the drawn atoms are the first form's."], "atoms": [{"line": "O 1s of atom 144", "is": "a hydroxyl's O", "neighbours_(and_how_many_O_each_metal_has)": "In at 2.22 Å (5 O), In at 2.27 Å (5 O), In at 2.33 Å (5 O); H at 0.980 Å", "from_the_defect_Å": 0.98, "in_the_perfect_film": "In at 2.06 Å (5 O), In at 2.06 Å (6 O), In at 2.12 Å (5 O)", "moved_from_there_Å": 0.34, "initial-state_shift_in_r²SCAN_eV": 1.4, "of_which_the_change_from_the_perfect_film_eV": 1.96, "shift_with_the_hole_eV": {"r²SCAN": 1.88, "LAK": 2.05, "HSE06": 1.95}}, {"line": "Ga 2p of atom 42", "is": "the nearest metal to an H on metal", "neighbours": "O at 1.83, 1.85 and 1.86 Å; H at 1.69 Å; nearest metal In at 2.97 Å", "from_the_defect_Å": 1.69, "in_the_perfect_film": "O at 1.83, 1.87, 1.87 and 1.88 Å; nearest metal In at 2.96 Å", "moved_from_there_Å": 0.05, "initial-state_shift_in_r²SCAN_eV": 0.65, "of_which_the_change_from_the_perfect_film_eV": 0.43, "shift_with_the_hole_eV": {"r²SCAN": 0.45, "LAK": 0.47, "HSE06": 0.48}}], "other_atoms_within_4_Å": {"columns": "the atom (and its neighbours), its distance from the defect in Å, its initial-state shift in r²SCAN, and the change in that from the perfect film, in eV", "rows": ["O 127 (Ga2Zn) 2.08 0.51 0.38", "In 16 (5 O and 1 H, was 6 O) 2.12 0.90 0.55", "O 125 (InGaZn) 2.46 0.01 0.43", "In 14 (5 O) 2.49 0.23 0.62", "In 6 (5 O, was 6 O) 2.56 0.83 1.01", "O 131 (InGaZn2) 2.60 0.83 0.53", "Zn 50 (4 O, was 5 O) 2.60 0.90 0.85", "O 78 (InGa2) 2.64 0.22 0.23", "O 166 (In2GaZn) 2.69 0.64 0.15", "O 165 (In3Ga) 2.74 1.44 0.85", "In 5 (5 O) 2.78 0.44 0.65", "O 147 (InGaZn) 2.79 0.26 0.28", "O 160 (Ga2Zn) 2.84 0.60 0.09", "O 84 (InGaZn) 2.91 0.45 0.20", "O 132 (In2Zn2) 2.98 0.58 0.45", "Zn 61 (4 O) 3.08 0.11 0.31", "Ga 38 (4 O) 3.18 0.33 0.09", "O 116 (In2Ga) 3.30 -0.35 0.10", "O 120 (In2Ga) 3.32 -0.17 0.18", "Ga 29 (4 O) 3.37 0.14 0.18", "Ga 47 (4 O) 3.43 0.00 0.43", "Zn 57 (4 O) 3.49 0.47 0.10", "Ga 28 (4 O) 3.59 0.15 0.12", "O 154 (In2GaZn) 3.80 0.24 0.34", "O 77 (In2Zn) 3.81 0.15 0.29", "O 87 (InGa2) 3.86 -0.33 0.20", "O 153 (InZn2) 4.00 0.06 0.43"]}, "initial-state_shifts_in_r²SCAN_of_the_cell's_94_O_other_than_a_hydroxyl's": {"mean_change_from_the_perfect_film_of_the_16_within_4_Å_eV": 0.32, "greatest_eV": {"here": 1.44, "at_the_same_sites_in_the_perfect_film": 0.79}, "number_over_+0.8_eV": {"here": 3, "at_the_same_sites_in_the_perfect_film": 0}}, "rough_addition_to_the_shifts_beside_the_defect_if_it_were_alone,_with_no_background_or_free_carriers,_as_a_point_charge_in_the_film's_calculated_static_permittivity_eV": 0.6, "mean_seconds_for_one_hole_on_16_vCPUs,_with_the_last_two_starting_from_r²SCAN's_orbitals": {"the start in PBEsol": 444, "r²SCAN": 683, "LAK": 928, "HSE06": 3552}, "run_times": ["r²SCAN ground state, with core levels and field gradients, in VASP, 2 runs (168 to 169 atoms): 892 to 1,259 s each on 16 vCPUs (AMD EPYC).", "single points with a core hole in r²SCAN, then LAK, then HSE06, in VASP, 2 runs (169 atoms): 5,142 to 6,078 s each on 16 vCPUs (AMD EPYC).", "LAK ground state, with core levels and field gradients, in VASP (169 atoms): 868 s on 16 vCPUs (Intel Xeon).", "HSE06 ground state, with core levels and field gradients, in VASP (169 atoms): 3,164 s on 16 vCPUs (Intel Xeon)."]}